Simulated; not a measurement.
{"formula": "C20H24N2O14Rb2", "space_group": "P-1", "property": "Bader charges", "method": {"name": "r²SCAN+rVV10, with Bader's analysis of the density", "program": "our DFT code", "known_error": "In our tests on over 100 crystals, our DFT code's and VASP's mean charges of an element differed by 0.01 e in the median, and by about 0.3 e at most, in perchlorates, where our DFT code's match a calculation with all the electrons."}, "notes": ["Sites are numbered by element in the order of the structure's list, and are given only where an element's atoms differ by 0.05 e or more.", "A Bader charge is not an oxidation state: in a salt it's usually smaller, and in an alloy it also counts how the atoms share the space.", "Our own script averages the atoms' charges, and gives any maximum of the density on a bond between two like atoms of a non-metal or metalloid to those atoms.", "The remaining notes are on the crystal's structure and ground state.", "The gap in r²SCAN+rVV10 is typically 20 to 30% too narrow, by our tests."], "structure": {"cell": {"a": 5.821, "b": 6.591, "c": 17.419, "alpha": 96.84, "beta": 92.44, "gamma": 115.51}, "sites": [["Rb", "2i", 0.1212, 0.2128, 0.3991], ["C", "2i", 0.0677, 0.1383, 0.1034], ["C", "2i", 0.0665, 0.0001, 0.9669], ["C", "2i", 0.0694, 0.8665, 0.8271], ["C", "2i", 0.3145, 0.7678, 0.3364], ["C", "2i", 0.3279, 0.2747, 0.1073], ["C", "2i", 0.3309, 0.1408, 0.9724], ["C", "2i", 0.4592, 0.2769, 0.0418], ["C", "2i", 0.4714, 0.1397, 0.9043], ["C", "2i", 0.4754, -0.0037, 0.7689], ["C", "2i", 0.4952, 0.806, 0.2736], ["O", "2i", 0.0409, 0.2355, 0.2369], ["O", "2i", 0.1194, 0.8019, 0.3242], ["O", "2i", 0.1303, 0.3601, 0.8262], ["O", "2i", 0.1934, 0.3073, 0.5641], ["O", "2i", 0.2986, 0.7381, 0.0933], ["O", "2i", 0.3515, 0.7599, 0.5589], ["O", "2i", 0.3606, 0.6938, 0.3957], ["N", "2i", 0.3348, 0.9929, 0.8371], ["H", "2i", -0.0157, 0.3342, 0.8554], ["H", "2i", 0.0528, 0.309, 0.7724], ["H", "2i", 0.0786, 0.279, 0.6059], ["H", "2i", 0.2867, 0.5957, 0.5602], ["H", "2i", 0.351, 0.3005, 0.5843], ["H", "2i", 0.3192, 0.1757, 0.7028], ["H", "2i", 0.3454, 0.7687, 0.5035], ["H", "2i", 0.3379, 0.9888, 0.211], ["H", "2i", 0.3369, 0.616, 0.9544], ["H", "2i", 0.3697, 0.8334, 0.7315], ["H", "2i", 0.4346, 0.3798, 0.1611], ["H", "2i", 0.411, 0.6481, 0.232]], "relaxed_in": "r²SCAN+rVV10", "starting_structure": "a measured one from the Crystallography Open Database"}, "values": {"mean_charges_e": {"Rb": 0.9, "C": 0.5, "O": -1.26, "N": -1.26, "H": 0.35}, "charges_of_unlike_sites_e": {"C1": -0.01, "C2": 0.02, "C3": 1.47, "C4": 1.74, "C5": 0.01, "C6": -0.01, "C7": 0.0, "C8": 1.46, "C9": 0.34, "C10": 0.0, "O1": -1.22, "O2": -1.3, "O3": -1.25, "O4": -1.3, "O5": -1.22, "O6": -1.26, "O7": -1.3, "H1": 0.61, "H2": 0.61, "H3": 0.63, "H4": 0.62, "H5": 0.63, "H6": 0.03, "H7": 0.61, "H8": 0.08, "H9": 0.12, "H10": 0.07, "H11": 0.13, "H12": 0.07}, "mean_basin_volumes_Å3": {"Rb": 26.4, "C": 8.0, "O": 18.2, "N": 10.7, "H": 3.8}}, "ground_state": {"method": "r²SCAN+rVV10", "program": "our DFT code", "energy_above_hull_meV_per_atom": 116, "magnetic_order": "none"}, "notes_on_the_results": {"notes": ["The basins leave out 3% of the cell, where the density is under 0.001 electrons per bohr³."]}, "run_times": {"this_property": ["Our DFT code, r²SCAN+rVV10 single point with Bader charges (62 atoms, 70 k-points): 47 s on 16 vCPUs (AMD EPYC)."]}}